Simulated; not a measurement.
{"formula": "BaPd2Ga3", "space_group": "Cmcm", "property": "Bader charges", "method": {"name": "r²SCAN, with Bader's analysis of the density", "program": "our DFT code", "known_error": "In our tests on over 100 crystals, our DFT code's and VASP's mean charges of an element differed by 0.01 e in the median, and by about 0.3 e at most, in perchlorates, where our DFT code's match a calculation with all the electrons."}, "notes": ["A Bader charge is not an oxidation state: in a salt it's usually smaller, and in an alloy it also counts how the atoms share the space.", "Our own script averages the atoms' charges, and gives any maximum of the density on a bond between two like atoms of a non-metal or metalloid to those atoms.", "Electrons between the atoms, as in an electride, count as an atom's unless the density has a maximum there."], "values": {"mean_charges_e": {"Ba": 1.2, "Pd": -0.73, "Ga": 0.09}, "mean_basin_volumes_Å3": {"Ba": 26.4, "Pd": 20.4, "Ga": 17.8}}, "structure": {"cell": {"a": 10.718, "b": 8.08, "c": 5.562}, "sites": [["Ba", "4c", 0, 0.1571, 0.25], ["Pd", "8e", 0.2994, 0, 0], ["Ga", "4c", 0, 0.5782, 0.25], ["Ga", "8g", 0.1921, 0.7783, 0.25]], "relaxed_in": "r²SCAN", "starting_structure": "a calculated one from the Alexandria database"}, "ground_state": {"method": "r²SCAN", "program": "our DFT code", "energy_above_hull_meV_per_atom": 0, "magnetic_order": "none"}, "run_times": {"this_property": ["Our DFT code, r²SCAN single point with Bader charges (12 atoms, 360 k-points): 83 s on 4 vCPUs (AMD EPYC)."]}}